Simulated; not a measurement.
{"formula": "W2MoS6", "space_group": "P-6m2", "property": "electric field gradients and quadrupole couplings", "method": {"name": "r²SCAN+rVV10", "program": "dft", "known_error": "In our tests on 74 crystals, 83 quadrupole couplings of various elements lay typically 10% from the measured ones, and within 25% four times in five, though small ones can be far off."}, "notes": ["The gradients are for atoms at rest. Vzz is the tensor's principal value of largest size. A coupling is the size of eQVzz/h, for the isotope's tabulated quadrupole moment Q (Stone, IAEA, INDC(NDS)-0833, 2021). A site's number counts its element's sites in the structure's order.", "Spin–orbit coupling is left out, which can move the gradients at and beside W. In our tests it moved some heavy elements' by next to nothing, and Bi's in Bi₂Se₃ by over half.", "We haven't compared a gradient at W with measurement, so the known error doesn't cover it."], "caution": "The crystal's structure or ground state is in some doubt; see the notes after the results.", "values": {"sites": {"W": {"Vzz_1e21_V_per_m2": -17.5, "asymmetry": 0.0}, "Mo": {"Vzz_1e21_V_per_m2": -7.79, "asymmetry": 0.0, "isotope": "95Mo", "quadrupole_coupling_size_MHz": 4.14, "highest_NQR_line_MHz": 1.24}, "S1": {"Vzz_1e21_V_per_m2": -5.51, "asymmetry": 0.0, "Vzz_axis": "along c", "isotope": "33S", "quadrupole_coupling_size_MHz": 9.25, "highest_NQR_line_MHz": 4.62}, "S2": {"Vzz_1e21_V_per_m2": -4.68, "asymmetry": 0.0, "Vzz_axis": "along c", "isotope": "33S", "quadrupole_coupling_size_MHz": 7.85, "highest_NQR_line_MHz": 3.93}, "S3": {"Vzz_1e21_V_per_m2": -4.85, "asymmetry": 0.0, "Vzz_axis": "along c", "isotope": "33S", "quadrupole_coupling_size_MHz": 8.14, "highest_NQR_line_MHz": 4.07}}}, "structure": {"cell": {"a": 3.17, "c": 19.293}, "sites": [["W", "2g", 0, 0, 0.3231], ["Mo", "1c", "1/3", "2/3", 0], ["S", "2g", 0, 0, 0.0807], ["S", "2h", "1/3", "2/3", 0.2421], ["S", "2h", "1/3", "2/3", 0.404]], "relaxed_in": "r²SCAN+rVV10", "starting_structure": "a calculated one from the Alexandria database"}, "ground_state": {"method": "r²SCAN+rVV10", "program": "dft", "energy_above_hull_meV_per_atom": 8, "magnetic_order": "none"}, "notes_on_the_results": {"notes": ["By Löwdin's projections, S1's p orbital along the axis of Vzz holds 1.55 electrons, and the two across it 1.38 each on average; S2's p orbital along the axis of Vzz holds 1.55 electrons, and the two across it 1.40 each on average; S3's p orbital along the axis of Vzz holds 1.56 electrons, and the two across it 1.40 each on average. These counts move charge from anions to cations, so they compare only between sites with like neighbours, and to about 0.03 electron. In our tests an imbalance of under 0.2 electron followed the gradient poorly.", "The remaining notes are on the crystal's structure and ground state.", "The crystal's relaxation moved far from the starting structure.", "At its size, the gap in r²SCAN+rVV10 is typically 20 to 40% too narrow, by our tests, and can be under half the real one."]}, "run_times": {"this_property": ["r²SCAN+rVV10 single point with electric field gradients (9 atoms, 288 k-points): 17 s on 4 vCPUs (AMD EPYC).", "r²SCAN+rVV10 single point (9 atoms, 288 k-points): 20 s on 4 vCPUs (AMD EPYC).", "Together these used 2.5 vCPU-minutes."]}}